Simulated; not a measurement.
{"formula": "BaFe2(SeO3)4", "space_group": "P2/c", "property": "a calculation that gave no result", "of": {"calculation": "the dielectric response"}, "method": {"name": "the dielectric response, for the crystal as relaxed in r²SCAN+U (U = 2.5 eV on Fe)", "program": "dft"}, "notes": ["Perturbation theory here doesn't take r²SCAN+U with spin. So this calculation moves atoms for the vibrations and the Born charges, and takes the electronic permittivity from HSE06, or failing that from PBEsol. It also repeats the whole in PBEsol, for comparison.", "The remaining notes are on the crystal's structure and ground state.", "In our tests on oxides, the gap in r²SCAN with a U missed measured ones by 0.5 eV on average, and was about as often too wide as too narrow.", "r²SCAN+U can choose the wrong magnetic order, or give one to a crystal that really has none."], "structure": {"cell": {"a": 10.147, "b": 5.262, "c": 13.892, "beta": 130.37}, "sites": [["Ba", "2e", 0, 0.4333, 0.25], ["Fe", "2a", 0, 0, 0], ["Fe", "2b", 0.5, 0.5, 0], ["Se", "4g", 0.2529, 0.4946, 0.095], ["Se", "4g", 0.342, 0.0075, 0.8179], ["O", "4g", 0.0907, 0.3124, 0.9689], ["O", "4g", 0.1382, 0.0784, 0.1852], ["O", "4g", 0.1857, 0.2112, 0.5281], ["O", "4g", 0.2962, 0.2881, 0.852], ["O", "4g", 0.3501, 0.1938, 0.4178], ["O", "4g", 0.4214, 0.4481, 0.099]], "relaxed_in": "r²SCAN+U (U = 2.5 eV on Fe)", "starting_structure": "a measured one from the Crystallography Open Database"}, "ground_state": {"method": "r²SCAN+U", "program": "dft", "energy_above_hull_meV_per_atom": 0, "magnetic_order": "antiferromagnetic"}, "notes_on_the_results": {"notes": ["It was stopped before it finished."]}, "run_times": {"this_calculation": ["r²SCAN+U finite-difference Γ-point phonons with their ground state, unfinished (76 atoms, 16 k-points, spin-polarised): 6.7 h on 16 vCPUs (AMD EPYC)."]}}